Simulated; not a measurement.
{"formula": "Ir2AuZn4", "space_group": "Cmmm", "property": "Mössbauer parameters", "of": {"nucleus": "197Au"}, "method": {"name": "r²SCAN", "program": "dft", "known_error": "Those of linear gold(I) were 11 to 38% too small, and those of square-planar gold(III) up to 1.9 mm/s off, most of all where the measured one is near zero."}, "notes": ["Spin–orbit coupling is left out, which can move the gradients at and beside Ir and Au. In our tests it moved some heavy elements' by next to nothing, and Bi's in Bi₂Se₃ by over half."], "values": {"sites": {"Au": {"isomer_shift_mm_per_s": null, "quadrupole_splitting_mm_per_s": 3.63, "Vzz_1e21_V_per_m2": 34.2, "asymmetry": 0.06, "Vzz_axis": "along a"}}}, "structure": {"cell": {"a": 5.899, "b": 8.574, "c": 4.244}, "sites": [["Ir", "4i", 0, 0.2667, 0], ["Au", "2c", 0.5, 0, 0.5], ["Zn", "4f", 0.25, 0.25, 0.5], ["Zn", "4g", 0.2116, 0, 0]], "relaxed_in": "r²SCAN", "starting_structure": "a guess, made by putting other elements into another crystal's structure, and relaxing or resizing it with learned potentials"}, "ground_state": {"method": "r²SCAN", "program": "dft", "energy_above_hull_meV_per_atom": 0, "magnetic_order": "none"}, "notes_on_the_results": {"notes": ["The parameters are for atoms at rest. Velocities are for the γ ray of 77.3 keV. The splitting has the sign of eQVzz, for the ground level's tabulated quadrupole moment Q of +547 mb (Stone, IAEA, INDC(NDS)-0833, 2021).", "At Au the isomer shift comes out as +2.44 mm/s.", "By Löwdin's projections in the DFT code, Au's d orbitals hold 9.78 electrons, and dxy + dx²−y² − (dxz + dyz)/2 − dz² is −0.04, with z along the axis of Vzz. These counts move charge from anions to cations, so they compare only between sites with like neighbours, and to about 0.03 electron. A positive imbalance makes Vzz more positive, but uneven p orbitals, which aren't counted, often outweigh it.", "The isomer shift is against a source in Pt, from the density at the nucleus by a straight line that is fitted to the measured shifts of 12 sites. It misses those by nearly a fifth of their range, so the shift isn't given as a value."]}, "run_times": {"this_property": ["r²SCAN single point with electric field gradients (7 atoms, 3,920 k-points): 2.2 min on 4 vCPUs (Intel Xeon).", "r²SCAN single point with electric field gradients on a coarser k-mesh as a check (7 atoms, 1,728 k-points): 53 s on 4 vCPUs (Intel Xeon).", "r²SCAN single point (7 atoms, 768 k-points): 26 s on 4 vCPUs (AMD EPYC).", "Together these used 14 vCPU-minutes."]}}